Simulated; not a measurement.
{"formula": "La4CBiSb", "space_group": "Cmcm", "property": "electric field gradients and quadrupole couplings", "method": {"name": "r²SCAN+rVV10", "program": "dft", "known_error": "In our tests on 74 crystals, none a known magnet or with a U, 83 quadrupole couplings lay typically 10% from the measured ones, but small ones can be far off, and in four salts with nearly degenerate d orbitals Fe's Mössbauer splittings were mostly 1.6 to 3 times too large."}, "notes": ["The gradients are for atoms at rest. Vzz is the tensor's principal value of largest size. A coupling is the size of eQVzz/h, for the isotope's tabulated quadrupole moment Q (Stone, IAEA, INDC(NDS)-0833, 2021, and for Bi arXiv:2503.19488). A site's number counts its element's sites in the structure's order. The gradients are calculated with harder PAW data than usual, which can change the gradients at elements other than Bi by about a tenth.", "Spin–orbit coupling is left out, which can move the gradients at and beside Bi and Sb. In our tests it moved some heavy elements' by next to nothing, and Bi's in Bi₂Se₃ by over half.", "The gradients are those of the magnetic state, whose order, uneven filling of the orbitals or slight distortion can give a site a gradient or an asymmetry that the structure's symmetry forbids. Where it makes a site's atoms differ, the largest is given. An NQR line leaves out the hyperfine field of that order, which would split it.", "The remaining notes are on the crystal's structure and ground state.", "r²SCAN+rVV10 can give a metal moments that are too large, or that the real one lacks, and can choose the wrong order."], "caution": "Some of these results are doubtful; see the notes after them.", "structure": {"cell": {"a": 7.071, "b": 17.331, "c": 7.056}, "sites": [["La", "4c", 0, 0.0803, 0.25], ["La", "4c", 0, 0.4139, 0.25], ["La", "8d", 0.25, 0.25, 0], ["C", "4c", 0, 0.2758, 0.25], ["Bi", "4c", 0, 0.6089, 0.25], ["Sb", "4c", 0, 0.8903, 0.25]], "relaxed_in": "r²SCAN+rVV10", "starting_structure": "a calculated one from the Alexandria database"}, "values": {"sites": {"La1": {"Vzz_1e21_V_per_m2": -5.29, "asymmetry": 0.26, "isotope": "139La", "quadrupole_coupling_size_MHz": 26.3, "highest_NQR_line_MHz": 5.61}, "La2": {"Vzz_1e21_V_per_m2": -18.5, "asymmetry": 0.03, "isotope": "139La", "quadrupole_coupling_size_MHz": 92.2, "highest_NQR_line_MHz": 19.8}, "La3": {"Vzz_1e21_V_per_m2": -35.7, "asymmetry": 0.24, "isotope": "139La", "quadrupole_coupling_size_MHz": 178, "highest_NQR_line_MHz": 37.9}, "C": {"Vzz_1e21_V_per_m2": 1.47, "asymmetry": 0.03}, "Bi": {"Vzz_1e21_V_per_m2": -10.6, "asymmetry": 1.0, "isotope": "209Bi", "quadrupole_coupling_size_MHz": 109, "highest_NQR_line_MHz": 16.5}, "Sb": {"Vzz_1e21_V_per_m2": -6.06, "asymmetry": 0.67, "isotope": "121Sb", "quadrupole_coupling_size_MHz": 79.5, "highest_NQR_line_MHz": 22.2}}}, "ground_state": {"method": "r²SCAN+rVV10", "program": "dft", "energy_above_hull_meV_per_atom": 52, "magnetic_order": "ferromagnetic"}, "notes_on_the_results": {"notes": ["By Löwdin's projections, Bi's p orbital along the axis of Vzz holds 1.30 electrons, and the two across it 1.28 each on average. These counts move charge from anions to cations, so they compare only between sites with like neighbours, and to about 0.03 electron. In our tests an imbalance of under 0.2 electron followed the gradient poorly.", "At La1, La2, La3, C and Sb, a coarser mesh of k-points may change the gradient by up to a quarter, or by 0.04 × 10²¹ V/m² where it is small.", "Where the asymmetry is near 1, Vzz's sign and axis say little."]}, "run_times": {"this_property": ["r²SCAN+rVV10 single point with electric field gradients, 2 runs (14 atoms, spin-polarised, 800 eV cutoff): 2.1 min (200 k-points) and 4.2 min (480 k-points) on 16 vCPUs (AMD EPYC).", "r²SCAN+rVV10 single point (14 atoms, 200 k-points, spin-polarised): 69 s on 16 vCPUs (AMD EPYC).", "Together these used 2.0 vCPU-hours."]}}